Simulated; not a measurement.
{"formula": "LaAlO3", "space_group": "R-3c", "property": "point defect", "of": {"defect": "Al on La's site"}, "method": {"name": "HSE06 supercell at one k-point, with the atoms relaxed from where r²SCAN left them after a search in PBEsol, and corrected for its size", "program": "VASP 6.6.1, with our DFT code for the band gap and the permittivities, and pydefect 0.10.1 for the correction", "known_error": "This sort of defect wasn't checked systematically, but donors' levels deeper than 0.1 eV were 0.3 eV from measured ones on average, and anion vacancies' 0.5 eV; it binds localised holes less deeply than our study in r²SCAN, by up to 2 eV in the widest gaps; those tests had no relaxation in the hybrid."}, "notes": ["Charges from +2 to −2 were calculated, in a supercell of 80 atoms whose images lie 10.7 Å apart. There, at one mean-value k-point, away from Γ, VASP relaxed 26 defect structures with PBEsol, and then, with r²SCAN, the best at each charge that the defect held. A relaxation stops, often at its first step in the second functional, once it is predicted to gain under 4 meV more in the first or 8 meV in the second, and that gain is counted. One that runs out of steps may have up to 50 meV left. The size correction (after Kumagai and Oba) uses a static permittivity of 26 to 29 by axis.", "An electron that might trap itself beside it wasn't sought.", "The remaining notes are on the crystal's structure and ground state.", "The gap in r²SCAN is typically 20 to 30% too narrow, by our tests."], "caution": "Some of these results are doubtful; see the notes after them.", "values": {"stable_charges": null, "transition_levels": null}, "structure": {"cell": {"a": 5.368, "c": 13.11}, "sites": [["La", "6a", 0, 0, 0.25], ["Al", "6b", 0, 0, 0], ["O", "18e", 0.4704, 0, 0.25]], "relaxed_in": "r²SCAN", "starting_structure": "a measured one from the Crystallography Open Database"}, "ground_state": {"method": "r²SCAN", "program": "our DFT code", "energy_above_hull_meV_per_atom": 0, "magnetic_order": "none"}, "notes_on_the_results": {"notes": ["VASP then relaxed the perfect cell and six of the defect's structures in HSE06, on the same lattice. The perfect cell's atoms moved by up to 0.03 Å, which gained 0.05 eV, and the defect's structures were given the same moves beforehand. The valence-band top is the perfect cell's highest level, moved by r²SCAN's step from its k-point to the true top. The gap of 5.43 eV is HSE06's by our DFT code on r²SCAN's structure, plus the 0.12 eV by which relaxing widened it at the cell's k-point.", "With r²SCAN, VASP also ran the states that are stable or nearly so in a larger supercell, of 200 atoms whose images lie 14.2 Å apart, but not every run there finished and came to rest. So they all keep the first cell's energies.", "Its levels in HSE06 aren't settled, since the study in r²SCAN, with self-interaction taken out, traps a hole on it, and the hybrid binds it less than that study does, and by under 0.6 eV if at all, starting from a structure from that study.", "Counting from the valence-band top, the study from r²SCAN's energies, in HSE06's gap of 5.31 eV on r²SCAN's structure, has (+2/+1) unsettled at 0.15 eV; (+1/0) at 0.64 eV; (0/−1) at 4.94 eV; (−1/−2) at 5.21 eV. That study's energy at a charge of +1 isn't plain r²SCAN's, whose self-interaction tends to spread a carrier. The trapped hole's energy is taken from its orbital, as calculated in the same structure without that carrier.", "These further numbers aren't settled. By HSE06's own states, at +2, +1, 0, −1 and −2, the metastable (+1/0) lies 0.30 eV above the valence-band top, (+2/0) lies 0.48 eV above the valence-band top and (0/−2) lies 0.41 eV below the conduction-band bottom."]}, "run_times": {"this_property": ["Our DFT code, r²SCAN single point (10 atoms, 108 k-points): 4 s on 4 vCPUs (AMD EPYC).", "Our DFT code, HSE06 single point with band energies (10 atoms, 4×4×4 k-mesh, bands at 1 k-point): 13 s on 16 vCPUs (AMD EPYC).", "Our DFT code, r²SCAN single point with band energies (10 atoms, 6×6×6 k-mesh, bands at 4 k-points): 5 s on 4 vCPUs (AMD EPYC).", "Our DFT code, r²SCAN DFPT Γ-point phonons, permittivity and Born charges with their ground state (10 atoms, 108 k-points, further k-points of its own for the field's response): 20 s on 16 vCPUs (Intel Xeon).", "pydefect, finite-size charge corrections, 42 runs: 2 to 4 s each on 4 vCPUs, summing to 1.9 min.", "Its runs, timed or not, include those on the perfect crystal, and the semilocal search for the defect's structures."]}}